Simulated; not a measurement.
{"formula": "K3RuO4F", "space_group": "I4/mcm", "property": "refractive index and optical absorption", "method": {"name": "r²SCAN by independent particles, moved to HSE06's gap, without excitons, local fields, phonons or spin–orbit coupling", "program": "dft", "known_error": "We have no test on magnets, and in our tests on 54 other crystals with direct gaps over 1.2 eV, it missed the refractive index measured below the gap by 3% on average."}, "notes": ["In a magnet one shift for all transitions is crude, and those within an ion's own shell, which colour many such crystals, are missing.", "The onsets share the error of HSE06's gap. In our one test on a magnet of a 4d or 5d metal HSE06's gap was about 2 eV wider than the measured one, and in 44 magnetic insulators of 3d metals it missed by 0.7 eV on average.", "Coordinates of k are in the reciprocal axes of the conventional cell.", "The remaining notes are on the crystal's structure and ground state.", "r²SCAN can choose the wrong magnetic order, or give one to a crystal that really has none."], "caution": "The crystal's structure or ground state is in some doubt; see the notes after the results.", "values": {"refractive_index_at_long_wavelengths": 1.79, "electronic_permittivity": 3.19, "refractive_index_at_589_nm": 1.85, "refractive_index_at_589_nm_by_polarisation": {"across c": 1.83, "along c": 1.9}, "birefringence_at_long_wavelengths": 0.057, "birefringence_at_589_nm": 0.075, "abbe_number": null, "onset_of_direct_absorption_at_1_per_μm_eV": 2.78, "onset_above_band_gap_eV": 0.09, "onset_of_direct_absorption_at_10_per_μm_eV": 2.82, "direct_absorption_at_589_nm_per_μm": 0, "efficiency_of_an_ideal_solar_cell_0.5_μm_thick_by_direct_absorption_percent": 3.5}, "structure": {"cell": {"a": 7.222, "c": 11.99}, "sites": [["K", "4a", 0, 0, 0.25], ["K", "8h", 0.1827, 0.6827, 0], ["Ru", "4b", 0, 0.5, 0.25], ["O", "16l", 0.1379, 0.6379, 0.3394], ["F", "4c", 0, 0, 0]], "relaxed_in": "r²SCAN", "starting_structure": "a calculated one from the Open Quantum Materials Database"}, "ground_state": {"method": "r²SCAN", "program": "dft", "energy_above_hull_meV_per_atom": 29, "magnetic_order": "antiferromagnetic"}, "notes_on_the_results": {"notes": ["Every transition is moved up by 1.34 eV, which makes the least direct gap 2.73 eV, as in HSE06. The band gap in HSE06 is 2.70 eV, and without phonons nothing is absorbed between the two.", "The transition across r²SCAN's least direct gap, at the zone-boundary point k = (0.5, 0, 0.5), is forbidden or nearly so: its Kane energy 2|p|²/m is under 0.01 eV. No transition at that point up to 3.0 eV higher has a mean Kane energy of 1 eV. But absorption is strong just above that gap, so the transition across the least direct gap doesn't describe the edge.", "The polarisations' onsets lie close together: their spread, from where one reaches 1 per μm to where all do, is 0.01 eV.", "Up to 10 eV, the mean ε₂, smoothed by 0.1 eV, has 9 peaks, of which the lowest in energy and the most prominent are 0.70 at 2.8 eV, 5.5 at 5.0 eV, 3.5 at 6.1 eV and 4.8 at 8.2 eV.", "The mean index rises by 0.0801 from 656 to 486 nm, for an Abbe number of 10.6, which doesn't count, since the crystal absorbs at or near those wavelengths.", "Sunlight (AM1.5G) offers 4.0 mA/cm² above the band gap of 2.70 eV, of which a film 500 nm thick on a mirror, with no reflection at its front, absorbs 1.6. With only the radiative loss of a perfect absorber with that gap, a film's efficiency would be 3.5%.", "The remaining notes are on the crystal's structure and ground state.", "Without a U, the gap in r²SCAN of a compound with moments on an open d shell can be several times too narrow.", "The ground state leaves out spin–orbit coupling, which is strong on Ru, and can change or remove the moments, and with them the order and any gap."]}, "run_times": {"this_property": ["HSE06 single point with band energies (18 atoms, 3×3×3 k-mesh, bands at 6 k-points, spin-polarised): 65 s on 16 vCPUs (Intel Xeon).", "r²SCAN single point with independent-particle optics (18 atoms, 5×5×5 k-mesh, 147 bands, k·p interpolation between the k-points, spin-polarised): 3.2 min on 4 vCPUs (Intel Xeon).", "r²SCAN single point with independent-particle optics (18 atoms, 5×5×5 k-mesh, 1 k-point for the optics, 35 empty bands, spin-polarised): 36 s on 16 vCPUs (Intel Xeon).", "Together these used 40 vCPU-minutes."]}}